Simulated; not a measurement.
{"formula": "BaRh2In5", "space_group": "Immm", "property": "optical response and colour of a metal", "method": {"name": "r²SCAN", "program": "dft", "known_error": "In our tests on 21 metals, its reflectance near 633 nm missed the measured one by 4 percentage points in the median, but by 19 to 28 in copper, TiN and AuAl₂, and in an earlier test by 38 in VN."}, "notes": ["The spectrum is that of independent particles, without local fields or spin–orbit coupling. The free electrons' damping isn't calculated, but taken as 0.1 eV. The transitions between bands are smeared by 0.1 eV, and their lifetimes, which would smooth peaks and dips, are left out.", "A reflectance is a flat surface's at normal incidence, and the colour is that of its mirror reflection in daylight. They and ε are means over polarisations. The film is free-standing and has that mean ε, and the sunlight is AM1.5G. The sphere is far smaller than the wavelength, and a value for a range is a mean over photon energy. The dip is the lowest clear local minimum from 390 to 750 nm, and its place is only rough.", "The lowest plasmon is taken as the first energy at which ε₁ rises through zero with an ε₂ under 2, or under 5 if that zero is sharp. The strongest peak of energy loss can lie far higher. Over 8 eV ε₁ often grazes zero, so the plasmon can be many eV wide, and another zero could have counted. Its energy hasn't been tested against measurement."], "structure": {"cell": {"a": 4.42, "b": 7.799, "c": 11.217}, "sites": [["Ba", "2a", 0, 0, 0], ["Rh", "4j", 0.5, 0, 0.2708], ["In", "2d", 0.5, 0, 0.5], ["In", "8l", 0, 0.1969, 0.3415]], "relaxed_in": "r²SCAN", "starting_structure": "a calculated one from the Alexandria database"}, "values": {"unscreened_plasma_energy_of_free_electrons_eV": 4.34, "least_unscreened_plasma_energy_over_polarisations_eV": 3.7, "polarisation_of_plasmon_and_onset": "along a", "lowest_plasmon_eV": 11.48, "interband_onset_eV": null, "reflectance_percent": {"450 nm": 43, "550 nm": 59, "633 nm": 61, "650 nm": 61}, "permittivity_at_633_nm": {"ε1": -7.3, "ε2": 17}, "dip_in_reflectance": {"wavelength_nm": 410, "reflectance_percent": 38}, "interband_ε2": {"0.5 eV": 52, "0.75 eV": 44, "1 eV": 33, "1.25 eV": 25, "1.5 eV": 23, "2 eV": 16, "3 eV": 8.7, "5 eV": 6.4}, "plasmonic_quality_−ε1/ε2_at_633_nm": 0.44, "colour_CIELAB": {"L*": 81, "a*": -2, "b*": 15, "C*": 15}, "sunlight_absorbed_by_an_opaque_piece_percent": 39, "daylight_through_a_10_nm_film_percent": 33, "width_of_hyperbolic_range_eV": 0.0, "absorption_of_a_small_sphere_in_water_um2_per_um3": {"400 to 700 nm": 24, "700 to 1350 nm": 5.7}, "mean_interband_ε2_from_800_to_2500_nm": 35}, "ground_state": {"method": "r²SCAN", "program": "dft", "energy_above_hull_meV_per_atom": 23, "magnetic_order": "none"}, "notes_on_the_results": {"notes": ["The free electrons' plasma energy is 4.34 eV (5.0 along a, 3.7 along b and 4.2 along c). The plasmon is given for light polarised along a, where the crystal conducts best. That polarisation's ε₁ first rises through zero at 2.90 eV, but with an ε₂ of 9.6 that is too damped to count as a plasmon. The lowest zero that is sharp, or has little loss, is the plasmon at 11.48 eV.", "For light polarised along a, the ε₂ of the transitions between bands is already over 1 at 0.3 eV, the lowest energy that is looked at, so no onset is given. A clear window, in which it stays under 1 just above the plasmon, is looked for only where the plasmon lies under 5 eV.", "At 633 nm, by axis, ε is −8.3 + 15i along a, −11 + 17i along b and −2.9 + 18i along c. Depending on the polarisation, it reflects 62% along a, 66% along b and 55% along c, a contrast of 11 points.", "The absorption of a small sphere of it in water has no strong, clear peak between 0.5 and 5 eV, but rises to 68 μm² per μm³ by 5 eV. The sphere's plasmon needs ε₁ near −3.5 and a small ε₂.", "From 3.00 eV to 3.57 eV, ε₁ is negative for one polarisation and positive for another, and that is the widest of several such stretches. But to count as hyperbolic it has to be larger in size than ε₂ in both, and no such range is 0.05 eV wide. Within that stretch it comes nearest at 3.19 eV, where ε is −1.6 + 10i along a, 1.5 + 9.6i along b and 1.1 + 10i along c."]}, "run_times": {"this_property": ["r²SCAN single point with independent-particle optics (8 atoms, 320 k-points, 70 empty bands, k·p interpolation between the k-points): 64 min on 4 vCPUs (AMD EPYC)."]}}